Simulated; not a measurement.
{"formula": "MgAu2Zn", "space_group": "P4/mmm", "property": "Bader charges", "method": {"name": "r²SCAN, with Bader's analysis of the density", "program": "our DFT code", "known_error": "In our tests on over 100 crystals, our DFT code's and VASP's mean charges of an element differed by 0.01 e in the median, and by about 0.3 e at most, in perchlorates, where our DFT code's match a calculation with all the electrons."}, "notes": ["A Bader charge is not an oxidation state: in a salt it's usually smaller, and in an alloy it also counts how the atoms share the space.", "Our own script averages the atoms' charges, and gives any maximum of the density on a bond between two like atoms of a non-metal or metalloid to those atoms.", "Electrons between the atoms, as in an electride, count as an atom's unless the density has a maximum there.", "The values leave out spin–orbit coupling."], "caution": "The crystal's structure or ground state is in some doubt; see the notes after the results.", "values": {"mean_charges_e": {"Mg": 1.63, "Au": -1.1, "Zn": 0.57}, "mean_basin_volumes_Å3": {"Mg": 5.5, "Au": 24.3, "Zn": 11.9}}, "structure": {"cell": {"a": 3.238, "c": 6.297}, "sites": [["Mg", "1a", 0, 0, 0], ["Au", "2h", 0.5, 0.5, 0.2608], ["Zn", "1b", 0, 0, 0.5]], "relaxed_in": "r²SCAN", "starting_structure": "a calculated one from the Open Quantum Materials Database"}, "ground_state": {"method": "r²SCAN", "program": "our DFT code", "energy_above_hull_meV_per_atom": 6, "magnetic_order": "none"}, "notes_on_the_results": {"notes": ["The remaining notes are on the crystal's structure and ground state.", "The crystal lies 6 meV per atom above another structure of this formula, one from OQMD in space group P6_3/mmc."]}, "run_times": {"this_property": ["Our DFT code, r²SCAN single point with Bader charges (4 atoms, 3,150 k-points): 12 s on 4 vCPUs (AMD EPYC)."]}}